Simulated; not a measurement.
{"formula": "YNi3As2", "space_group": "P-3m1", "property": "relaxed structure and formation energy", "method": {"name": "r²SCAN", "program": "dft", "known_error": "On compounds other than oxides and halides in our tests, it missed measured formation enthalpies by 0.06 eV per atom and volumes by 1.6% on average. Its competing phases and elements may have used any of our builds. Put on one zero, their energies agreed within 0.13 meV per atom in nine of ten, but about one magnetic run in fifty ended in another state."}, "notes": ["A learned potential took the relaxation's first steps, and DFT finished it. No distortion of lower symmetry was looked for, except any that an order of spins or orbitals brings, so the crystal may be unstable against one.", "The hull is built from a list of measured and predicted phases of these elements, in the same method. Most of those were relaxed by a learned potential and then loosely by DFT, which in a few left the potential's cell as it was.", "In our tests the cohesive energies of 22 transition metals missed by 0.4 eV per atom on average, and a compound carries its elements' errors in proportion.", "The states at the Fermi level are averaged over about 0.1 eV.", "A label such as Ni1 counts that element's sites, in the structure's order.", "The formation energy is relative to hcp Y (ferromagnetic in r²SCAN, unlike the real metal; the moments lower that metal by about 40 meV per Y atom), ferromagnetic fcc Ni and black As (not its usual form)."], "structure": {"cell": {"a": 3.979, "c": 6.49}, "sites": [["Y", "1a", 0, 0, 0], ["Ni", "1b", 0, 0, 0.5], ["Ni", "2d", "1/3", "2/3", 0.3398], ["As", "2d", "1/3", "2/3", 0.718]], "relaxed_in": "r²SCAN", "before_relaxation": {"source": "a calculated one from the Open Quantum Materials Database", "space_group": "P-3m1", "cell": {"a": 4.019, "c": 6.465}, "sites": [["Y", "1a", 0, 0, 0], ["Ni", "1b", 0, 0, 0.5], ["Ni", "2d", "1/3", "2/3", 0.3358], ["As", "2d", "1/3", "2/3", 0.7183]]}}, "values": {"formation_energy_eV_per_atom": -0.705, "energy_above_hull_meV_per_atom": 60, "cohesive_energy_eV_per_atom": 4.68, "band_gap_eV": 0.0, "states_at_fermi_level_per_eV_per_atom": 0.54, "unenhanced_sommerfeld_coefficient_mJ_per_K2_per_mol_of_atoms": 1.28, "density_g_per_cm3": 7.74, "volume_Å3_per_atom": 14.83, "magnetic_order": "none", "dimensions_of_bonding": 3, "is_polar": false, "nearest_neighbours_Å": {"Ni–As": 2.33, "Ni–Ni": 2.52, "Y–As": 2.94}, "neighbours": {"Y": "6 As at 2.94 Å and 8 Ni (6 at 3.18 and 2 at 3.24 Å) [YAs₆ octahedron, angles 85 to 95°]", "Ni1": "6 Ni at 2.52 Å, 6 As at 2.70 Å and 2 Y at 3.24 Å [NiAs₆ octahedron, angles 85 to 95°]", "Ni2": "4 As (3 at 2.33 and 1 at 2.45 Å), 3 Ni at 2.52 Å and 3 Y at 3.18 Å [3 more Ni at 3.10 Å]", "As": "7 Ni (3 at 2.33, 1 at 2.45 and 3 at 2.70 Å) and 3 Y at 2.94 Å"}, "shortest_distances_of_other_pairs_Å": {"Y–Y": 3.98}, "lowest_mixture_of_other_formulas": [{"formula": "Y6Ni20As13", "space_group": "P-6", "share_of_atoms": 0.929, "formation_energy_eV_per_atom": -0.731, "structure_is_by_analogy": true}, {"formula": "YAs", "space_group": "Fm-3m", "share_of_atoms": 0.048, "formation_energy_eV_per_atom": -1.816, "structure_is_from": "the Materials Project"}, {"formula": "Ni", "share_of_atoms": 0.024}], "energy_above_that_mixture_meV_per_atom": 60}, "notes_on_the_results": {"notes": ["Through its 6 As, Y shares faces with 2 Ni, edges with 6 Y and 6 Ni, and corners with 24 Ni. Through its 6 As, Ni1 shares faces with 2 Y and 6 Ni, edges with 6 Ni, and corners with 12 Y and 6 Ni (Ni–As–Ni 139°). Through its 4 As, Ni2 shares faces with 3 Ni, edges with 3 Y and 3 Ni, and corners with 6 Y and 9 Ni (Ni–As–Ni 117 to 139°).", "Another structure of this formula, one from Alexandria in space group C2/m, lies 54 meV per atom below the crystal. That structure has a formation energy of −0.760 eV per atom and 14.7 Å³ per atom, and is listed with 18 atoms in its primitive cell. On its own mesh of k-points, that structure's gap is zero in r²SCAN.", "No lower state came from starting with parallel or opposed spins."]}, "run_times": {"relaxation_and_ground_state": ["The learned potential PET-OMat, first guess at the structure, which DFT may not use (6 atoms): 18 s on 4 vCPUs (Intel Xeon).", "r²SCAN single point, 11 runs: from 4 s (6 atoms, 576 k-points, light settings) to 20 s (6 atoms, 1,176 k-points) on 4 vCPUs, summing to 2.1 min.", "r²SCAN single point, 2 runs (12 atoms, 288 k-points, spin-polarised, light settings): 14 to 18 s each on 16 vCPUs (AMD EPYC).", "r²SCAN relaxation (6 atoms, 450 k-points, 6 steps): 15 s on 4 vCPUs (AMD EPYC).", "r²SCAN single point with band energies (6 atoms, 600 k-points, bands at 320 k-points): 10 s on 4 vCPUs (AMD EPYC).", "Together these used 20 vCPU-minutes."]}}